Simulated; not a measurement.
{"formula": "Mg5Rh6Sn", "space_group": "Cmmm", "property": "band gap", "method": {"name": "HSE06, without phonons or spin–orbit coupling", "program": "dft", "known_error": "In our tests HSE06 closed several narrow gaps, of up to 0.3 eV, and an optical one of 0.75 eV. A zero can also be false where the real crystal has a lower symmetry."}, "structure": {"cell": {"a": 4.401, "b": 13.174, "c": 6.207}, "sites": [["Mg", "2a", 0, 0, 0], ["Mg", "4i", 0, 0.3339, 0], ["Mg", "4j", 0, 0.33, 0.5], ["Rh", "4l", 0, 0.5, 0.2514], ["Rh", "8n", 0, 0.1659, 0.249], ["Sn", "2d", 0, 0, 0.5]], "relaxed_in": "r²SCAN", "starting_structure": "a calculated one from the Alexandria database"}, "values": {"band_gap_eV": 0.0, "band_gap_with_spin_orbit_eV": null}, "ground_state": {"method": "r²SCAN", "program": "dft", "energy_above_hull_meV_per_atom": 0, "band_gap_eV": 0.0, "band_gap_with_spin_orbit_eV": 0.0, "magnetic_order": "none"}, "notes_on_the_results": {"notes": ["HSE06 with spin–orbit coupling wasn't run, since so plain a metal would have no gap with it either."]}, "run_times": {"this_property": ["HSE06 single point with band energies (12 atoms, 72 k-points, bands at 10 k-points): 33 s on 16 vCPUs (AMD EPYC)."]}}